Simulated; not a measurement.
{"formula": "WMnIr6", "space_group": "P4/mmm", "property": "magnetic ground state among collinear orders", "method": {"name": "r²SCAN", "program": "dft", "known_error": "On metals of V to Ni other than oxides and halides in our tests, it told rightly whether a magnet has a net moment or is an antiferromagnet in 82 of 96, made strong magnets' net moments 14% too large on average, and gave moments to 13 of 22 that have no magnetic order. Its competing phases and elements may have used one too. Put on one zero, their energies agreed within 0.13 meV per atom in nine of ten, but about one magnetic run in fifty ended in another state."}, "notes": ["The moments are spins alone, and a site's is that within a sphere whose radius is about 0.4 of its atom's shortest bond.", "A label such as Ir1 counts that element's sites, in the structure's order.", "The values with spin–orbit coupling rest on a further run, with no atom moved and the spins started along c. All the others leave it out.", "The polarisation is averaged over about 0.1 eV.", "Moments that are too large can reverse the polarisation's sign, as they do in iron.", "In our tests r²SCAN made most magnetic metals' net moments too large, a few by over half. A weak moment can be several times too large, and even a large one may not be real."], "caution": "Some of these results are doubtful; see the notes after them.", "structure": {"cell": {"a": 5.443, "c": 3.85}, "sites": [["W", "1a", 0, 0, 0], ["Mn", "1c", 0.5, 0.5, 0], ["Ir", "2f", 0, 0.5, 0], ["Ir", "4k", 0.2478, 0.2478, 0.5]], "relaxed_in": "r²SCAN", "starting_structure": "a calculated one from the Alexandria database"}, "values": {"magnetic_order": "ferromagnetic", "kind_of_order_is_decided_in_this_method": true, "net_moment_μB_per_formula_unit": 3.56, "magnetisation_T": 0.36, "site_moments_μB": {"W": 0.11, "Mn": 3.71, "Ir1": -0.07}, "spin_polarisation_at_fermi_level_percent": 32, "with_spin_orbit": {"sizes_of_spin_moments_μB": {"Mn": 3.71}, "net_spin_moment_μB_per_formula_unit": 3.63}, "without_it_on_the_same_k_points": {"sizes_of_spin_moments_μB": {"Mn": 3.74}, "net_spin_moment_μB_per_formula_unit": 3.71}, "list_of_orders": [{"order": "parallel spins", "energy_meV_per_magnetic_atom": 0}, {"order": "spins opposed in none of the Mn–Mn pairs at 3.85 Å and 1/4 at 5.44 Å", "energy_meV_per_magnetic_atom": 21}, {"order": "spins opposed in none of the Mn–Mn pairs at 3.85 Å and half at 5.44 Å", "energy_meV_per_magnetic_atom": 41}, {"order": "spins opposed in all of the Mn–Mn pairs at 3.85 Å and half at 5.44 Å", "energy_meV_per_magnetic_atom": 45}]}, "ground_state": {"method": "r²SCAN", "program": "dft", "energy_above_hull_meV_per_atom": 0}, "notes_on_the_results": {"notes": ["By their coarse meshes of k-points, the list's energies can be several meV off.", "This is the lowest state found from seven collinear starts. The list's distances and energies, per Mn, are from rougher runs with fewer k-points, on the structure relaxed from parallel spins. With the two compared states relaxed and with the full k-points, the best other state of short period (spins opposed in none of the pairs at 3.85 Å and half at 5.44 Å) lies 41 meV per Mn higher. An order that turns over less often, as with two layers up and two down, or unevenly, as with one spin in four, lies closer to parallel spins, at +17.8 meV per Mn with the full k-points, but isn't counted as the best other state. The list leaves out further states, from +55 up."]}}